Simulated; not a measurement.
{"formula": "Al2Sn2S5", "space_group": "Pna2_1", "property": "refractive index and optical absorption", "method": {"name": "r²SCAN by independent particles, moved to HSE06's gap, without excitons, local fields, phonons or spin–orbit coupling", "program": "dft", "known_error": "In our tests on 54 crystals with direct gaps over 1.2 eV, it missed the refractive index measured below the gap by 3% on average, while Abbe numbers were about a quarter too high, and absorption near the edge was often only half the measured."}, "notes": ["The onsets share the error of HSE06's gap. In our tests on 150 semiconductors to which it gave 1 to 4 eV, HSE06 missed the measured gap by 0.3 eV on average, and was up to about 1 eV too narrow in ionic ones.", "Coordinates of k are in the reciprocal axes of the conventional cell.", "The remaining notes are on the crystal's structure and ground state.", "The gap in r²SCAN is typically 20 to 30% too narrow, by our tests."], "caution": "Some of these results are doubtful; see the notes after them.", "structure": {"cell": {"a": 12.573, "b": 6.327, "c": 10.958}, "sites": [["Al", "4a", 0.1815, 0.1502, 0], ["Al", "4a", 0.2321, 0.6463, 0.1668], ["Sn", "4a", 0.0157, 0.4496, 0.5245], ["Sn", "4a", 0.039, 0.0475, 0.298], ["S", "4a", 0.0084, 0.1409, 0.0586], ["S", "4a", 0.0634, 0.6456, 0.2419], ["S", "4a", 0.172, 0.986, 0.8151], ["S", "4a", 0.2133, 0.4847, 0.6381], ["S", "4a", 0.2269, 0.4893, 0.9837]], "relaxed_in": "r²SCAN", "starting_structure": "a guess, made by putting other elements into another crystal's structure, and relaxing or resizing it with learned potentials"}, "values": {"refractive_index_at_long_wavelengths": 2.62, "electronic_permittivity": 6.85, "refractive_index_at_589_nm": 2.92, "refractive_index_at_589_nm_by_polarisation": {"along a": 2.79, "along b": 2.92, "along c": 3.06}, "birefringence_at_long_wavelengths": 0.123, "birefringence_at_589_nm": 0.276, "abbe_number": null, "onset_of_direct_absorption_at_1_per_μm_eV": 2.49, "onset_above_band_gap_eV": 0.09, "onset_of_direct_absorption_at_10_per_μm_eV": 2.68, "direct_absorption_at_589_nm_per_μm": 0, "efficiency_of_an_ideal_solar_cell_0.5_μm_thick_by_direct_absorption_percent": 12.2}, "ground_state": {"method": "r²SCAN", "program": "dft", "energy_above_hull_meV_per_atom": 0, "magnetic_order": "none"}, "notes_on_the_results": {"notes": ["Every transition is moved up by 0.34 eV, which makes the least direct gap 2.47 eV, as in HSE06. The band gap in HSE06 is 2.40 eV, and without phonons nothing is absorbed between the two.", "The transition across r²SCAN's least direct gap, at a point near k = (0, 0.27, 0), is allowed: its Kane energy 2|p|²/m is 1.11 eV, as a mean over polarisations (0.00 along a, 3.3 along b and 0.00 along c).", "Some polarisation reaches 1 per μm at 2.47 eV, and at 2.65 eV all of them do, a spread of 0.18 eV. By axis, it is first reached at 2.65 eV along a, 2.47 eV along b and 2.56 eV along c.", "Up to 9 eV, the mean ε₂, smoothed, has a peak of 8.4 at 4.7 eV.", "The mean index rises by 0.5068 from 656 to 486 nm, for an Abbe number of 3.8, which doesn't count, since the crystal absorbs at or near those wavelengths.", "Sunlight (AM1.5G) offers 7.6 mA/cm² above the band gap of 2.40 eV, of which a film 500 nm thick on a mirror, with no reflection at its front, absorbs 6.3 by direct transitions. With only the radiative loss of a perfect absorber with that gap, a film's efficiency would be 12.2%.", "Spin–orbit coupling, which is left out, narrows the least direct gap by 0.05 eV, and may move the onsets by as much."]}, "run_times": {"this_property": ["HSE06 single point with band energies (36 atoms, 8 k-points, bands at 7 k-points): 99 s on 32 vCPUs (AMD EPYC).", "r²SCAN single point with independent-particle optics, 2 runs (36 atoms, 24 k-points): 38 s (1 k-point for the optics, 62 empty bands) and 12 min (159 empty bands) on 16 vCPUs (AMD EPYC).", "Together these used 4.3 vCPU-hours."]}}